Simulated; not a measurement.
{"formula": "BaNiO3", "space_group": "P6_3/mmc", "property": "relaxed structure and formation energy", "method": {"name": "r²SCAN+U (U = 2.4 eV on Ni)", "program": "dft", "known_error": "On oxides and halides with a U in our tests, it missed measured formation enthalpies by 0.03 eV per atom and volumes by 1% on average. Its competing phases and elements may have used any of our builds. Put on one zero, their energies agreed within 0.13 meV per atom in nine of ten, but about one magnetic run in fifty ended in another state."}, "notes": ["A learned potential took the relaxation's first steps, and DFT finished it. No distortion of lower symmetry was looked for, except any that an order of spins or orbitals brings, so the crystal may be unstable against one.", "The hull is built from a list of measured and predicted phases of these elements, in the same method. Most of those were relaxed by a learned potential and then loosely by DFT, which in a few left the potential's cell as it was.", "The energies of the metals with a U, and of O₂, F₂ and Cl₂, each have a shift that is fitted to measured formation enthalpies.", "The formation energy is relative to bcc Ba, Ni's fitted energy and O₂'s fitted energy.", "In a compound of low-spin Fe, Co or Ni without moments, the gap in r²SCAN+U can be too wide as well as too narrow."], "values": {"formation_energy_eV_per_atom": -1.875, "energy_above_hull_meV_per_atom": 0, "band_gap_eV": 1.95, "gap_is_direct": false, "least_direct_gap_eV": 2.0, "density_g_per_cm3": 6.13, "volume_Å3_per_atom": 13.21, "magnetic_order": "none", "dimensions_of_bonding": 3, "is_polar": false, "nearest_neighbours_Å": {"Ni–O": 1.87, "Ba–O": 2.83}, "neighbours": {"Ba": "12 O (6 at 2.83 and 6 at 3.01 Å) [BaO₁₂ anticuboctahedron]", "Ni": "6 O at 1.87 Å [NiO₆ octahedron, angles 84 to 96°]", "O": "2 Ni at 1.87 Å (79° apart) and 4 Ba (2 at 2.83 and 2 at 3.01 Å)"}, "shortest_distances_of_other_pairs_Å": {"Ni–Ni": 2.39, "Ba–Ni": 3.47}, "lowest_mixture_of_other_formulas": [{"formula": "BaO2", "space_group": "I4/mmm", "share_of_atoms": 0.41, "formation_energy_eV_per_atom": -2.186, "structure_is_from": "the Materials Project"}, {"formula": "Ni7O8", "space_group": "Fm-3m", "share_of_atoms": 0.316, "formation_energy_eV_per_atom": -1.166, "structure_is_from": "our own calculations"}, {"formula": "Ba6Ni5O15", "space_group": "R32", "share_of_atoms": 0.274, "formation_energy_eV_per_atom": -1.977, "structure_is_from": "the Materials Project"}], "energy_above_that_mixture_meV_per_atom": -69}, "measured": ["Measured at an unlisted temperature: a = 5.629 Å and c = 4.811 Å (Takeda et al., Acta Crystallographica B 32, 2464, 1976; COD 2106603). The relaxed volume is 0.1% larger. In the measured cell, the relaxed fractional coordinates put every atom within 0.01 Å of its measured place.", "Measurements find no magnetic order, down to 1.8 K, by magnetisation measurements, on crystals annealed in oxygen (Jin et al., arXiv:2306.05488, 2023).", "Measured: volume 13.20 Å³/atom (diffraction)."], "structure": {"cell": {"a": 5.65, "c": 4.779}, "sites": [["Ba", "2c", "1/3", "2/3", 0.25], ["Ni", "2a", 0, 0, 0], ["O", "6h", 0.8532, 0.7064, 0.25]], "relaxed_in": "r²SCAN+U (U = 2.4 eV on Ni)", "before_relaxation": {"source": "a measured one from the Crystallography Open Database", "space_group": "P6_3/mmc", "cell": {"a": 5.629, "c": 4.811}, "sites": [["Ba", "2c", "1/3", "2/3", 0.25], ["Ni", "2a", 0, 0, 0], ["O", "6h", 0.8538, 0.7076, 0.25]]}}, "notes_on_the_results": {"notes": ["Through its 12 O, Ba shares faces with 8 Ba and 6 Ni, and corners with 6 Ba and 6 Ni. Through its 6 O, Ni shares faces with 6 Ba and 2 Ni, and corners with 6 Ba.", "Learned potentials relaxed some other structures of this formula and put them higher, and DFT didn't calculate them. The nearest is in space group R-3m, and is estimated to lie about 70 meV per atom higher.", "The relaxed crystal is itself among the listed phases, one from the Materials Project, and the Materials Project or the COD lists a sample in its space group.", "No moments survive from a start with parallel spins.", "Occupations of the d shells' natural orbitals, out of 1 for each spin, with U = 2.4 eV on Ni: Ni, 1.00, 0.99 × 2, 0.54 × 2 in both spins.", "The band gap is indirect, from Γ to a point near k = (0.5, 0, 0.36). The least direct gap lies at Γ. Here k is in the reciprocal axes of the conventional cell."]}, "run_times": {"relaxation_and_ground_state": ["r²SCAN+U single point, 3 runs (10 atoms): from 8 s (80 k-points, spin-polarised) to 9 s (392 k-points) on 4 vCPUs (AMD EPYC), summing to 25 s.", "r²SCAN+U relaxation (10 atoms, 80 k-points, 4 steps): 8 s on 4 vCPUs (AMD EPYC).", "r²SCAN+U single point with band energies, 2 runs (10 atoms, 392 k-points): 11 s (bands at 12 k-points) and 13 s (bands at 69 k-points) on 4 vCPUs (AMD EPYC).", "Together these used 3.8 vCPU-minutes."]}}